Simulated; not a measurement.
{"material": "amorphous ZnSnO₃", "defect": "interstitial C", "method": "These results are calculated by density functional theory, in the hybrid HSE06 unless a key names another functional. The film is modelled by 6 periodic cells, with no surface, which were chosen from 8 for a low energy and a wide gap. First the learned potential PET-MAD-S 1.6 quenched them from the melt at about 60 K/ps, with springs to keep hot anions from pairing. r²SCAN then aged each by keeping whichever of over 100 local disturbances lowered it, and r²SCAN+rVV10 relaxed it to zero stress. Plain r²SCAN then relaxed its atoms once more. Each site is a random hollow of a cell. The film only relaxes about the defect, and isn't melted or annealed with it, so an impurity that was there during growth may be bonded otherwise. The search can move the defect by a bond or more, and to another place at each charge. Our plane-wave PAW DFT code relaxed each charge at fixed volume and spin, first in r²SCAN (500 eV) from distorted starts and from the neighbouring charges' structures, and then in HSE06 (450 eV) from the best of those, at the k-point (¼, ¼, ¼), with Γ too for the band edges. Spin–orbit coupling and zero-point motion are left out. Charged cells have Kumagai and Oba's correction, and vertical levels that of Gake et al., both in our own code, with the film's dielectric constants from perturbation theory in r²SCAN, at Γ in one to three of its cells. A carrier that is trapped away from the defect gets a point charge of its own, even in a neutral cell. Where such a neutral has one pair and no spin, the defect's point charge is shifted by the dipole of the ions' moves. With a distant carrier the correction is rough, and can be off by more than the error stated below.", "known_error": "In our tests, mostly on vacancies, H and main-group guests in oxides and nitrides, a site's thermodynamic level in HSE06 moved by 0.05 eV in VASP at the same structures (root mean square), by 0.2 in a cell four times as large, and by 0.2 with 60% more starts, which moved a mean of six sites by 0.1. Most hardly moved, and a few by 1 eV or more. Those starts moved HSE06's vertical levels by 0.4 eV, and formation energies in both HSE06 and r²SCAN by 0.2, apart from two sites in Si₃N₄. Where we compared them, HSE06's gaps of such cells lay from about 1.5 eV under measured ones (SiO₂ and AlN) to about 1 over (Nb₂O₅), so whether a level near an edge is in a real film's gap isn't settled.", "check_against_measurements": "In HSE06, eleven vertical levels in amorphous oxides were 0.9 eV from measured absorption, photoemission and detrapping energies (root mean square), which misses our bar of 0.6, though an absorption also has the attraction that these leave out. The error in a change was 1.2 eV, against 2.1 for predicting none. HSE06's thermodynamic levels in two silicate glasses failed against redox potentials in melts: under 80% of pairs were in order, and changes were worse than predicting none. A melt compensates each charge and these cells don't, and the errors follow the defect's charge, by about 1 eV for each unit.", "definitions": "A level is the Fermi level at which two relaxed charges are equal in energy, whatever barrier lies between them. A vertical level keeps the atoms of its first charge, and has no attraction between electron and hole. Each method's edges are its own highest filled and lowest empty levels of the same cell with nothing added. They can be tail states, and they and the film's own traps can lie on the miscoordinated atoms that a fast quench leaves. U is the level at which a charge gains an electron less that at which it loses one. It is given only at sites where every carrier is on or beside the defect, and the spin on the C changes in both steps with no bond between anions made or broken, so its mean needn't be the difference of the mean levels. A carrier counts as spread if under about half of it lies in a sphere of 15 atoms' volume. So small a cell can't hold a shallow, hydrogen-like state. A state with no unpaired electron is spin-restricted. Some vertical levels' final states were also tried with two unpaired electrons, of parallel or opposed spins, and the lowest that is on or beside the defect counts. Each method has its own state of each charge, which is the lowest that it found before any correction, except that one with a spread carrier has to be 0.7 eV lower to count, and one with a carrier trapped elsewhere 0.5 eV. Charges that weren't tried can be lower, as the film itself can trap further carriers. A bond is any contact within 0.45 Å of the covalent radii's sum that no third atom bridges at over 80°. But two cations, or two anions, that have two N or O neighbours in common count as bonded only if they share a filled orbital near the gap. Formation energies have the Fermi level at the method's own valence edge, and exchange atoms with graphite. They leave out what the glass itself gained, where undoing the defect shows a gain. If the C held all the change, its formal valence would be the charge. An atom's spin or share is that in its Voronoi cell. Where a state lists contacts between the film's cations, two that have an N or O neighbour in common appear only if they share a filled orbital near the gap. A real bond can be missing from that list.", "charges_tried": ["+4", "+3", "+2", "+1", "0", "−1", "−2", "−3", "−4"], "site": "5 of 6", "place_angstrom": [1.07, 7.79, 8.1], "the_host_cells_atoms_by_number_of_bonds_in_r2scan": {"O": {"3": 44, "4": 19}, "Sn": {"5": 6, "6": 15}, "Zn": {"3": 1, "4": 15, "5": 5}}, "structure_before_relaxing_made_from_the_r2scan_host": {"lattice_angstrom": [[10.829, -0.054, -0.116], [-0.051, 10.991, 0.168], [-0.115, 0.17, 10.831]], "positions_angstrom": {"O1": [5.59, 1.34, 6.99], "O2": [10.02, 7.13, 3.83], "O3": [5.53, 1.42, 10.45], "O4": [0.97, 8.15, 5.74], "O5": [3.1, 6.61, 8.19], "O6": [7.96, 2.64, 5.92], "O7": [8.58, 5.85, 9.74], "O8": [3.0, 1.12, 8.79], "O9": [9.78, 3.94, 2.46], "O10": [4.75, 8.95, 3.37], "O11": [2.29, 5.01, 5.63], "O12": [2.45, 0.02, 1.31], "O13": [3.14, 5.42, 10.56], "O14": [0.18, 4.65, 10.52], "O15": [4.3, 9.68, 7.27], "O16": [6.32, 9.38, 0.71], "O17": [3.99, 10.98, 5.03], "O18": [1.65, 11.0, 6.86], "O19": [8.86, 8.48, 10.56], "O20": [10.04, 9.82, 4.89], "O21": [0.06, 1.63, 1.02], "O22": [8.53, 11.06, 10.57], "O23": [6.7, 10.26, 5.08], "O24": [7.37, 0.75, 2.51], "O25": [5.36, 3.75, 1.13], "O26": [0.18, 2.15, 6.53], "O27": [10.34, 6.23, 1.42], "O28": [4.1, 4.98, 3.24], "O29": [10.47, 1.85, 9.08], "O30": [9.43, 8.11, 7.89], "O31": [7.02, 9.9, 8.58], "O32": [8.67, 6.55, 5.96], "O33": [-0.08, 9.27, 1.86], "O34": [9.08, 0.14, 7.23], "O35": [9.76, 4.13, 7.56], "O36": [1.73, 3.93, 8.41], "O37": [1.72, 7.09, 3.13], "O38": [7.68, 6.02, 1.39], "O39": [1.74, 1.89, 4.02], "O40": [0.34, 10.25, 9.75], "O41": [8.08, 3.14, 0.38], "O42": [8.03, 9.15, 2.89], "O43": [6.97, 3.7, 3.3], "O44": [9.81, 1.39, 3.95], "O45": [5.64, 7.29, 9.68], "O46": [4.26, 2.4, 3.42], "O47": [1.15, 7.55, 10.08], "O48": [1.65, 4.16, 2.46], "O49": [5.39, 4.43, 5.74], "O50": [2.81, 2.67, 11.07], "O51": [6.69, 6.54, 3.9], "O52": [7.55, 2.42, 8.59], "O53": [7.12, 5.17, 7.52], "O54": [5.1, 3.88, 8.73], "O55": [4.78, 6.73, 1.62], "O56": [3.26, 2.58, 6.41], "O57": [4.83, 0.5, 1.97], "O58": [1.57, 10.34, 3.98], "O59": [0.53, 6.11, 7.54], "O60": [10.59, 4.4, 4.78], "O61": [3.67, 9.74, 10.33], "O62": [3.77, 7.46, 5.21], "O63": [6.07, 7.85, 6.53], "Sn64": [9.12, 9.78, 8.98], "Sn65": [6.37, 3.23, 7.13], "Sn66": [3.69, 0.75, 10.75], "Sn67": [3.3, 4.15, 1.37], "Sn68": [0.3, 5.53, 3.24], "Sn69": [3.69, 3.75, 4.83], "Sn70": [9.11, 6.01, 7.84], "Sn71": [0.68, 4.13, 6.64], "Sn72": [3.1, 0.59, 3.19], "Sn73": [9.31, 4.73, 0.6], "Sn74": [6.05, 5.35, 2.4], "Sn75": [2.3, 6.93, 6.41], "Sn76": [0.51, 0.6, 5.14], "Sn77": [6.04, 2.21, 2.37], "Sn78": [6.69, 6.14, 5.83], "Sn79": [0.55, 8.67, 3.74], "Sn80": [3.68, 0.59, 6.79], "Sn81": [4.95, 9.14, 5.39], "Sn82": [1.51, 5.75, 9.39], "Sn83": [6.21, 10.0, 2.59], "Sn84": [9.23, 2.17, 7.5], "Zn85": [6.58, 10.94, 10.15], "Zn86": [8.8, 9.61, 1.2], "Zn87": [7.02, 11.01, 6.89], "Zn88": [3.4, 3.05, 8.45], "Zn89": [4.63, 5.74, 9.18], "Zn90": [8.48, 10.83, 4.2], "Zn91": [3.67, 7.14, 3.21], "Zn92": [6.38, 3.17, 10.1], "Zn93": [0.3, 2.49, 2.72], "Zn94": [9.81, 8.19, 5.99], "Zn95": [5.59, 8.6, 8.3], "Zn96": [10.76, 7.73, 0.39], "Zn97": [8.34, 7.21, 2.96], "Zn98": [9.13, 1.87, 10.69], "Zn99": [0.98, 0.76, 8.34], "Zn100": [8.88, 3.23, 4.21], "Zn101": [0.57, 10.82, 0.89], "Zn102": [7.39, 7.23, 10.49], "Zn103": [1.99, 9.17, 9.72], "Zn104": [4.83, 8.13, 0.33], "Zn105": [0.9, 2.86, 10.41], "C106": [1.07, 7.79, 8.1]}}, "gap_in_hse06_ev": 2.44, "gap_in_r2scan_ev": 1.25, "levels": [{"charges": "+4/+3", "above_valence_edge_in_hse06_ev": 2.98, "below_conduction_edge_in_hse06_ev": -0.54, "notes_on_hse06": ["Here it lies above the conduction edge, so charge +3 is at best metastable.", "Here a carrier lies mainly on the film's atoms beyond the defect's first neighbours at charge +3, in a trap that the film has anyway or that the defect made."]}, {"charges": "+3/+2", "above_valence_edge_in_hse06_ev": null, "below_conduction_edge_in_hse06_ev": null, "notes_on_hse06": ["Here there is no value, as our model of point charges can't reliably place the carriers of charge +2."]}, {"charges": "+2/+1", "above_valence_edge_in_hse06_ev": null, "below_conduction_edge_in_hse06_ev": null, "notes_on_hse06": ["Here there is no value, as a carrier is spread over the cell at charge +1."]}, {"charges": "+1/0", "above_valence_edge_in_hse06_ev": null, "below_conduction_edge_in_hse06_ev": null, "notes_on_hse06": ["Here there is no value, as a carrier is spread over the cell at charge +1."]}, {"charges": "0/−1", "above_valence_edge_in_hse06_ev": null, "below_conduction_edge_in_hse06_ev": null, "notes_on_hse06": ["Here there is no value, as our model of point charges can't reliably place the carriers of charge 0 and −1."]}, {"charges": "−1/−2", "above_valence_edge_in_hse06_ev": null, "below_conduction_edge_in_hse06_ev": null, "notes_on_hse06": ["Here there is no value, as our model of point charges can't reliably place the carriers of charge −1 and −2."]}, {"charges": "−2/−3", "above_valence_edge_in_hse06_ev": null, "below_conduction_edge_in_hse06_ev": null, "notes_on_hse06": ["Here there is no value, as a carrier is spread over the cell at charge −3."]}, {"charges": "−3/−4", "above_valence_edge_in_hse06_ev": null, "below_conduction_edge_in_hse06_ev": null, "notes_on_hse06": ["Here there is no value, as a carrier is spread over the cell at charge −3."]}, {"charges": "+4/+2", "above_valence_edge_in_hse06_ev": null, "below_conduction_edge_in_hse06_ev": null, "above_valence_edge_in_r2scan_ev": 1.25, "notes_on_hse06": ["Here there is no value, as our model of point charges can't reliably place the carriers of charge +2."]}, {"charges": "+2/0", "above_valence_edge_in_hse06_ev": null, "below_conduction_edge_in_hse06_ev": null, "above_valence_edge_in_r2scan_ev": 1.88, "notes_on_hse06": ["Here there is no value, as our model of point charges can't reliably place the carriers of charge +2 and 0."]}, {"charges": "0/−2", "above_valence_edge_in_hse06_ev": null, "below_conduction_edge_in_hse06_ev": null, "notes_on_hse06": ["Here there is no value, as our model of point charges can't reliably place the carriers of charge 0 and −2."]}, {"charges": "−2/−4", "above_valence_edge_in_hse06_ev": null, "below_conduction_edge_in_hse06_ev": null, "notes_on_hse06": ["Here there is no value, as our model of point charges can't reliably place the carriers of charge −2 and −4."]}], "states_in_hse06": [{"charge": "+4", "unpaired_electrons": 0, "lowest_of_the_charges_tried_at_fermi_levels": "unknown, as one charge has no reliable energy", "formation_energy_in_r2scan_ev": -4.94, "correction_included_in_hse06_ev": 1.55, "bonds_of_the_added_C": "O at 1.25, O at 1.29, O at 1.30 Å", "other_minima": [{"uncorrected_energy_over_this_in_hse06_ev": 0.45, "unpaired_electrons": 0}], "unpaired_electrons_tried_in_either_method": [0], "starts": {"HSE06": 2, "r²SCAN": 14}, "largest_force_ev_per_angstrom": 0.037, "relaxed_positions_of_atoms_that_moved_over_0.15_angstrom": {"O1": [5.42, 1.58, 6.93], "O2": [10.33, 6.97, 4.16], "O3": [5.57, 1.0, 10.72], "O4": [1.47, 8.28, 6.84], "O5": [3.03, 6.51, 8.58], "O7": [8.16, 5.44, 9.78], "O8": [2.95, 1.34, 8.56], "O9": [9.98, 3.91, 2.43], "O10": [5.89, 8.15, 4.65], "O11": [2.01, 5.39, 6.01], "O12": [2.63, -0.26, 1.0], "O13": [3.07, 5.37, 11.18], "O14": [0.14, 4.71, 10.73], "O15": [4.4, 10.0, 6.93], "O16": [7.05, 8.78, 0.83], "O17": [4.04, 11.57, 4.86], "O18": [1.64, 11.1, 6.69], "O19": [9.0, 7.91, 9.56], "O20": [10.36, 9.77, 4.65], "O21": [0.14, 1.53, 0.92], "O22": [8.65, 10.78, 10.62], "O23": [7.15, 10.58, 5.44], "O24": [7.5, 0.34, 2.18], "O25": [5.61, 3.68, 0.92], "O27": [10.02, 6.31, 1.57], "O28": [4.51, 4.48, 3.11], "O30": [10.3, 8.92, 7.26], "O32": [8.08, 7.45, 6.48], "O33": [-0.24, 9.26, 1.77], "O34": [8.98, 0.31, 7.38], "O35": [9.82, 4.4, 7.5], "O36": [1.65, 4.1, 8.58], "O37": [1.61, 6.95, 2.76], "O38": [7.54, 5.73, 1.47], "O39": [1.51, 1.05, 3.56], "O41": [8.12, 2.88, 0.46], "O42": [8.12, 8.64, 3.27], "O43": [7.1, 2.89, 3.18], "O44": [9.73, 1.51, 4.03], "O45": [5.53, 7.28, 9.84], "O46": [4.31, 1.73, 2.17], "O47": [1.2, 7.57, 10.36], "O48": [2.08, 4.04, 3.09], "O49": [5.22, 4.59, 5.75], "O50": [2.82, 2.63, 10.77], "O51": [7.3, 5.72, 4.15], "O52": [7.44, 2.6, 8.52], "O53": [7.06, 5.31, 7.33], "O55": [4.92, 7.14, 2.15], "O56": [2.79, 2.91, 6.04], "O57": [5.03, -0.97, 2.92], "O58": [2.4, 9.3, 3.72], "O59": [0.03, 6.83, 7.74], "O60": [10.71, 4.28, 4.81], "O61": [3.77, 9.81, 9.76], "O62": [3.77, 6.55, 4.85], "O63": [5.0, 7.28, 7.11], "Sn65": [6.28, 3.39, 6.99], "Sn66": [3.64, 0.67, 10.38], "Sn67": [3.54, 3.58, 1.55], "Sn68": [0.44, 5.41, 3.3], "Sn69": [3.41, 4.42, 4.81], "Sn70": [8.83, 6.16, 7.94], "Sn71": [0.8, 4.01, 6.7], "Sn72": [3.19, 0.14, 2.92], "Sn74": [6.4, 4.69, 2.7], "Sn75": [3.03, 6.99, 6.65], "Sn76": [0.35, 0.6, 5.14], "Sn77": [6.37, 1.84, 1.57], "Sn78": [6.36, 6.49, 5.78], "Sn79": [0.54, 8.57, 3.51], "Sn80": [3.52, 0.97, 6.58], "Sn81": [5.27, 9.98, 5.16], "Sn82": [1.61, 5.75, 9.81], "Sn83": [6.22, 8.55, 2.61], "Sn84": [9.16, 2.39, 7.54], "Zn85": [6.65, 10.48, 10.47], "Zn86": [8.68, 9.88, 1.72], "Zn87": [6.88, 11.29, 7.35], "Zn88": [3.39, 3.28, 8.85], "Zn89": [5.06, 5.92, 8.6], "Zn90": [7.85, 11.9, 4.19], "Zn91": [3.37, 7.55, 3.24], "Zn92": [6.73, 3.82, 9.93], "Zn93": [0.15, 2.23, 2.68], "Zn94": [8.61, 8.94, 5.26], "Zn95": [5.16, 8.91, 8.53], "Zn96": [10.51, 7.68, 0.31], "Zn97": [8.67, 6.77, 3.07], "Zn98": [9.16, 1.65, 10.63], "Zn100": [9.01, 3.4, 4.38], "Zn101": [0.63, 10.72, 0.74], "Zn104": [4.45, 6.67, 0.39], "C106": [0.3, 8.02, 7.33]}}, {"charge": "+3", "unpaired_electrons": 1, "carriers": "some trapped elsewhere in the film", "lowest_of_the_charges_tried_at_fermi_levels": "unknown, as one charge has no reliable energy", "correction_included_in_hse06_ev": 1.34, "bonds_of_the_added_C": "O at 1.26, O at 1.28, O at 1.29 Å", "atoms_with_most_spin": [{"atom": "Sn75", "spin": 0.46, "from_the_added_atom_angstrom": 3.3, "bonds": "O at 1.99, O at 2.09, O at 2.13, O at 2.25, O at 2.42 Å"}], "other_minima": [{"uncorrected_energy_over_this_in_hse06_ev": -0.15, "unpaired_electrons": 1, "carriers": "some spread over the cell"}], "unpaired_electrons_tried_in_either_method": [1], "starts": {"HSE06": 3, "r²SCAN": 30}, "largest_force_ev_per_angstrom": 0.017, "relaxed_positions_of_atoms_that_moved_over_0.15_angstrom": {"O1": [5.45, 1.52, 6.79], "O2": [10.16, 6.99, 4.19], "O3": [5.46, 1.22, 10.82], "O4": [1.28, 8.44, 7.65], "O5": [3.19, 6.37, 8.35], "O6": [7.97, 2.77, 6.05], "O7": [8.37, 5.96, 9.64], "O8": [3.01, 1.32, 8.59], "O9": [9.91, 3.93, 2.31], "O10": [5.64, 8.26, 4.3], "O11": [1.95, 5.42, 5.78], "O12": [2.57, -0.13, 1.15], "O13": [3.13, 5.35, 10.97], "O14": [0.18, 4.84, 10.66], "O15": [4.39, 10.08, 7.35], "O16": [6.81, 8.98, 0.62], "O17": [4.13, 11.08, 5.0], "O19": [9.13, 8.48, 10.35], "O20": [10.37, 9.65, 4.88], "O21": [0.1, 1.62, 1.19], "O22": [8.66, 11.13, 10.74], "O23": [7.23, 10.24, 5.6], "O24": [7.66, 0.61, 2.02], "O25": [5.53, 3.46, 1.0], "O27": [10.02, 6.41, 1.61], "O28": [4.43, 4.75, 2.93], "O30": [9.9, 8.68, 7.59], "O31": [7.04, 9.98, 8.74], "O32": [8.01, 7.18, 6.27], "O34": [9.13, 0.3, 7.37], "O35": [9.81, 4.33, 7.42], "O36": [1.65, 4.12, 8.41], "O37": [1.59, 6.85, 3.0], "O38": [7.48, 5.85, 1.32], "O39": [1.52, 1.0, 3.78], "O40": [0.45, 10.39, 9.77], "O41": [8.22, 3.21, 0.22], "O42": [8.0, 8.9, 3.03], "O43": [6.98, 2.96, 3.24], "O44": [9.64, 1.25, 4.04], "O45": [5.47, 7.3, 9.76], "O46": [4.01, 1.96, 2.59], "O47": [1.56, 7.56, 10.44], "O48": [1.98, 3.98, 3.02], "O49": [5.26, 4.35, 5.6], "O50": [2.7, 2.62, 10.81], "O51": [7.14, 5.84, 3.95], "O52": [7.37, 2.38, 8.51], "O53": [6.8, 5.29, 7.34], "O55": [4.63, 7.58, 1.9], "O56": [2.77, 2.84, 5.93], "O57": [5.13, -0.36, 2.43], "O58": [2.43, 9.22, 3.8], "O59": [-0.07, 6.73, 8.01], "O60": [10.61, 4.07, 4.71], "O61": [3.73, 9.78, 10.0], "O62": [4.02, 6.37, 4.89], "O63": [5.15, 7.67, 6.81], "Sn64": [9.23, 10.07, 9.14], "Sn65": [6.25, 3.31, 7.0], "Sn66": [3.56, 0.66, 10.46], "Sn67": [3.45, 3.67, 1.49], "Sn68": [0.25, 5.4, 3.33], "Sn69": [3.42, 4.35, 4.7], "Sn70": [8.71, 5.95, 7.7], "Sn71": [0.82, 3.97, 6.55], "Sn72": [3.17, 0.09, 3.08], "Sn73": [9.24, 4.87, 0.53], "Sn74": [6.39, 4.68, 2.48], "Sn75": [2.99, 7.13, 6.53], "Sn76": [0.29, 0.56, 5.28], "Sn77": [5.94, 1.59, 2.07], "Sn78": [6.12, 6.36, 5.56], "Sn79": [0.55, 8.52, 3.64], "Sn80": [3.55, 0.91, 6.59], "Sn81": [5.32, 9.57, 5.71], "Sn82": [1.64, 5.75, 9.61], "Sn83": [6.02, 8.88, 2.4], "Sn84": [9.2, 2.36, 7.67], "Zn85": [6.7, 10.87, 10.47], "Zn86": [8.77, 9.44, 1.25], "Zn87": [7.02, 11.37, 7.33], "Zn88": [3.3, 3.27, 8.91], "Zn89": [5.15, 5.81, 8.64], "Zn90": [8.21, 10.89, 3.91], "Zn91": [3.41, 7.43, 3.32], "Zn93": [0.42, 2.43, 2.91], "Zn94": [8.78, 8.84, 5.74], "Zn95": [5.23, 9.02, 8.83], "Zn97": [8.52, 6.96, 3.04], "Zn98": [8.89, 1.76, 11.68], "Zn100": [8.78, 3.04, 4.29], "Zn102": [7.3, 7.44, 10.52], "Zn103": [1.99, 9.18, 9.46], "Zn104": [4.11, 7.0, 0.2], "Zn105": [0.6, 2.94, 10.57], "C106": [0.11, 7.99, 7.78]}}, {"charge": "+2", "unpaired_electrons": 0, "carriers": "some trapped elsewhere in the film", "lowest_of_the_charges_tried_at_fermi_levels": "unknown, as one charge has no reliable energy", "formation_energy_in_r2scan_ev": -2.44, "bonds_of_the_added_C": "O at 1.24, O at 1.29, O at 1.30 Å", "trapped_pairs": [{"what": "a pair of electrons", "mainly_on": [{"atom": "Sn75", "share": 0.4, "from_the_added_atom_angstrom": 3.3, "bonds": "O at 2.06, O at 2.16, O at 2.23 Å"}]}], "unpaired_electrons_tried_in_either_method": [0, 2], "starts": {"HSE06": 2, "r²SCAN": 45}, "largest_force_ev_per_angstrom": 0.026, "relaxed_positions_of_atoms_that_moved_over_0.15_angstrom": {"O1": [5.46, 1.48, 6.85], "O2": [10.19, 6.95, 4.18], "O3": [5.45, 1.25, 10.8], "O4": [1.07, 8.6, 7.87], "O5": [3.11, 6.42, 8.25], "O7": [8.36, 5.97, 9.62], "O8": [3.0, 1.32, 8.59], "O9": [9.96, 3.94, 2.25], "O10": [5.5, 8.3, 4.22], "O11": [1.91, 5.34, 5.64], "O12": [2.56, -0.1, 1.15], "O13": [3.12, 5.32, 10.89], "O14": [0.18, 4.86, 10.6], "O15": [4.37, 10.08, 7.36], "O16": [6.8, 8.98, 0.6], "O17": [4.16, 11.08, 4.99], "O19": [9.15, 8.49, 10.42], "O20": [10.4, 9.59, 4.94], "O21": [0.08, 1.63, 1.19], "O22": [8.63, 11.14, 10.77], "O23": [7.22, 10.18, 5.6], "O24": [7.64, 0.62, 2.04], "O25": [5.52, 3.48, 0.98], "O27": [10.04, 6.41, 1.62], "O28": [4.41, 4.76, 2.91], "O30": [9.68, 8.57, 7.7], "O31": [7.04, 9.97, 8.75], "O32": [8.07, 7.08, 6.18], "O34": [9.12, 0.29, 7.4], "O35": [9.81, 4.32, 7.37], "O36": [1.64, 4.13, 8.35], "O37": [1.64, 6.83, 3.02], "O38": [7.5, 5.87, 1.3], "O39": [1.51, 0.99, 3.77], "O40": [0.42, 10.41, 9.83], "O41": [8.21, 3.23, 0.23], "O42": [7.96, 8.89, 3.03], "O43": [6.99, 2.99, 3.2], "O44": [9.62, 1.18, 4.05], "O45": [5.42, 7.28, 9.75], "O46": [4.02, 1.99, 2.59], "O47": [1.63, 7.55, 10.5], "O48": [1.98, 3.95, 2.98], "O49": [5.33, 4.25, 5.53], "O50": [2.69, 2.62, 10.8], "O51": [7.1, 5.88, 3.91], "O52": [7.39, 2.45, 8.54], "O53": [6.78, 5.28, 7.33], "O55": [4.63, 7.54, 1.86], "O56": [2.81, 2.8, 5.92], "O57": [5.11, -0.34, 2.36], "O58": [2.47, 9.23, 3.74], "O59": [-0.07, 6.72, 8.09], "O60": [10.58, 3.99, 4.65], "O61": [3.74, 9.79, 10.02], "O62": [4.09, 6.3, 4.96], "O63": [5.33, 7.72, 6.8], "Sn64": [9.2, 10.07, 9.18], "Sn65": [6.26, 3.28, 7.02], "Sn66": [3.56, 0.68, 10.46], "Sn67": [3.43, 3.69, 1.46], "Sn68": [0.29, 5.38, 3.33], "Sn69": [3.47, 4.32, 4.7], "Sn70": [8.7, 5.94, 7.69], "Sn71": [0.82, 3.93, 6.5], "Sn72": [3.18, 0.1, 3.07], "Sn73": [9.25, 4.89, 0.52], "Sn74": [6.37, 4.71, 2.45], "Sn75": [2.78, 7.25, 6.39], "Sn76": [0.29, 0.52, 5.27], "Sn77": [5.94, 1.61, 2.05], "Sn78": [6.12, 6.32, 5.58], "Sn79": [0.61, 8.49, 3.69], "Sn80": [3.56, 0.89, 6.59], "Sn81": [5.3, 9.51, 5.72], "Sn82": [1.63, 5.78, 9.53], "Sn83": [5.98, 8.89, 2.37], "Sn84": [9.2, 2.35, 7.67], "Zn85": [6.68, 10.87, 10.47], "Zn86": [8.77, 9.43, 1.27], "Zn87": [7.03, 11.32, 7.3], "Zn88": [3.27, 3.27, 8.9], "Zn89": [5.03, 5.84, 8.59], "Zn90": [8.17, 10.85, 3.91], "Zn91": [3.49, 7.41, 3.38], "Zn93": [0.44, 2.45, 2.91], "Zn94": [8.77, 8.81, 5.76], "Zn95": [5.22, 8.99, 8.79], "Zn96": [10.93, 7.71, 0.49], "Zn97": [8.55, 6.97, 3.05], "Zn98": [8.87, 1.78, 11.7], "Zn100": [8.76, 2.98, 4.29], "Zn102": [7.25, 7.42, 10.52], "Zn103": [1.98, 9.21, 9.54], "Zn104": [4.0, 7.03, 0.17], "Zn105": [0.59, 2.96, 10.57], "C106": [-0.01, 8.01, 7.93]}}, {"charge": "+1", "unpaired_electrons": 1, "carriers": "some spread over the cell", "lowest_of_the_charges_tried_at_fermi_levels": "unknown, as one charge has no reliable energy", "bonds_of_the_added_C": "O at 1.23, O at 1.29, O at 1.30 Å", "atoms_with_most_spin": [{"atom": "Sn66", "spin": 0.03, "from_the_added_atom_angstrom": 5.7, "bonds": "O at 1.98, O at 2.00, O at 2.01, O at 2.06, O at 2.17 Å"}], "other_minima": [{"uncorrected_energy_over_this_in_hse06_ev": 0.24, "unpaired_electrons": 1, "carriers": "some trapped elsewhere in the film"}], "unpaired_electrons_tried_in_either_method": [1], "starts": {"HSE06": 3, "r²SCAN": 43}, "largest_force_ev_per_angstrom": 0.023, "relaxed_positions_of_atoms_that_moved_over_0.15_angstrom": {"O1": [5.47, 1.48, 6.83], "O2": [10.2, 6.95, 4.18], "O3": [5.46, 1.25, 10.79], "O4": [1.07, 8.6, 7.87], "O5": [3.11, 6.42, 8.24], "O6": [7.97, 2.72, 6.05], "O7": [8.36, 5.97, 9.62], "O8": [3.0, 1.31, 8.58], "O9": [9.93, 3.94, 2.27], "O10": [5.51, 8.3, 4.22], "O11": [1.91, 5.36, 5.64], "O12": [2.56, -0.11, 1.15], "O13": [3.13, 5.33, 10.88], "O14": [0.18, 4.86, 10.61], "O15": [4.37, 10.08, 7.36], "O16": [6.8, 8.98, 0.6], "O17": [4.16, 11.08, 4.99], "O19": [9.14, 8.49, 10.42], "O20": [10.4, 9.59, 4.93], "O21": [0.07, 1.63, 1.19], "O22": [8.63, 11.14, 10.76], "O23": [7.23, 10.18, 5.6], "O24": [7.65, 0.62, 2.04], "O25": [5.51, 3.49, 0.98], "O27": [10.05, 6.41, 1.62], "O28": [4.4, 4.78, 2.9], "O30": [9.68, 8.56, 7.69], "O31": [7.04, 9.97, 8.74], "O32": [8.07, 7.08, 6.17], "O34": [9.13, 0.29, 7.39], "O35": [9.81, 4.33, 7.38], "O36": [1.64, 4.13, 8.36], "O37": [1.65, 6.84, 3.02], "O38": [7.5, 5.87, 1.3], "O39": [1.5, 0.99, 3.77], "O40": [0.42, 10.41, 9.82], "O41": [8.2, 3.23, 0.22], "O42": [7.97, 8.89, 3.02], "O43": [6.99, 3.0, 3.2], "O44": [9.61, 1.2, 4.05], "O45": [5.43, 7.28, 9.75], "O46": [4.01, 1.99, 2.59], "O47": [1.63, 7.55, 10.5], "O48": [1.95, 3.96, 2.97], "O49": [5.33, 4.25, 5.52], "O50": [2.68, 2.62, 10.8], "O51": [7.1, 5.89, 3.91], "O52": [7.39, 2.44, 8.53], "O53": [6.78, 5.28, 7.34], "O55": [4.63, 7.54, 1.86], "O56": [2.8, 2.81, 5.93], "O57": [5.11, -0.34, 2.35], "O58": [2.47, 9.23, 3.73], "O59": [-0.07, 6.73, 8.09], "O60": [10.58, 4.0, 4.66], "O61": [3.75, 9.76, 10.02], "O62": [4.09, 6.31, 4.96], "O63": [5.33, 7.73, 6.81], "Sn64": [9.2, 10.07, 9.17], "Sn65": [6.26, 3.28, 7.01], "Sn66": [3.56, 0.67, 10.46], "Sn67": [3.42, 3.7, 1.46], "Sn68": [0.29, 5.38, 3.32], "Sn69": [3.47, 4.32, 4.7], "Sn70": [8.7, 5.94, 7.69], "Sn71": [0.82, 3.94, 6.5], "Sn72": [3.18, 0.1, 3.07], "Sn73": [9.25, 4.88, 0.52], "Sn74": [6.36, 4.72, 2.45], "Sn75": [2.78, 7.27, 6.39], "Sn76": [0.28, 0.53, 5.27], "Sn77": [5.94, 1.61, 2.04], "Sn78": [6.12, 6.33, 5.58], "Sn79": [0.61, 8.5, 3.68], "Sn80": [3.56, 0.9, 6.59], "Sn81": [5.3, 9.52, 5.72], "Sn82": [1.63, 5.78, 9.53], "Sn83": [5.99, 8.89, 2.37], "Sn84": [9.2, 2.36, 7.67], "Zn85": [6.67, 10.87, 10.46], "Zn86": [8.77, 9.44, 1.27], "Zn87": [7.03, 11.33, 7.3], "Zn88": [3.27, 3.27, 8.9], "Zn89": [5.03, 5.84, 8.58], "Zn90": [8.17, 10.86, 3.91], "Zn91": [3.49, 7.41, 3.38], "Zn93": [0.43, 2.45, 2.9], "Zn94": [8.77, 8.8, 5.73], "Zn95": [5.22, 8.97, 8.78], "Zn96": [10.92, 7.71, 0.49], "Zn97": [8.55, 6.96, 3.04], "Zn98": [8.87, 1.78, 11.69], "Zn100": [8.76, 3.0, 4.27], "Zn102": [7.25, 7.42, 10.52], "Zn103": [1.98, 9.21, 9.54], "Zn104": [4.0, 7.05, 0.17], "Zn105": [0.6, 2.95, 10.57], "C106": [-0.02, 8.01, 7.92]}}, {"charge": "0", "unpaired_electrons": 0, "carriers": "some trapped elsewhere in the film", "lowest_of_the_charges_tried_at_fermi_levels": "unknown, as one charge has no reliable energy", "formation_energy_in_r2scan_ev": 1.32, "bonds_of_the_added_C": "O at 1.24, O at 1.29, O at 1.29 Å", "shortest_new_or_shortened_unbridged_contacts_between_the_films_cations": ["Sn66–Zn85 at 2.82 Å"], "trapped_pairs": [{"what": "a pair of electrons", "mainly_on": [{"atom": "Sn75", "share": 0.35, "from_the_added_atom_angstrom": 3.2, "bonds": "O at 2.08, O at 2.19, O at 2.21 Å"}]}, {"what": "a pair of electrons", "mainly_on": [{"atom": "Sn66", "share": 0.31, "from_the_added_atom_angstrom": 5.9, "bonds": "O at 2.01, O at 2.12, O at 2.20, Zn at 2.81 Å"}, {"atom": "O3", "share": 0.1, "from_the_added_atom_angstrom": 7.5, "bonds": "Zn at 1.89, Sn at 1.95, Zn at 1.98 Å"}, {"atom": "O61", "share": 0.1, "from_the_added_atom_angstrom": 4.5, "bonds": "Zn at 1.91, Zn at 2.01, Sn at 2.12, Zn at 2.13 Å"}]}], "unpaired_electrons_tried_in_either_method": [0, 2], "starts": {"HSE06": 2, "r²SCAN": 47}, "largest_force_ev_per_angstrom": 0.013, "relaxed_positions_of_atoms_that_moved_over_0.15_angstrom": {"O1": [5.41, 1.48, 6.82], "O2": [10.27, 6.93, 4.14], "O3": [6.27, 1.55, 11.15], "O4": [0.98, 8.65, 7.63], "O5": [3.21, 6.37, 8.28], "O7": [8.58, 6.06, 9.6], "O8": [2.85, 1.29, 8.44], "O9": [9.91, 3.95, 2.32], "O10": [5.43, 8.47, 4.22], "O11": [1.99, 5.37, 5.71], "O12": [2.45, -0.07, 1.06], "O13": [3.12, 5.61, 11.08], "O14": [0.24, 4.78, 10.61], "O15": [4.31, 10.1, 7.48], "O16": [6.9, 9.06, 0.89], "O17": [4.12, 11.1, 4.96], "O18": [1.61, 11.01, 6.63], "O19": [9.08, 8.51, 10.55], "O20": [10.44, 9.57, 4.9], "O22": [8.71, 11.06, 10.87], "O23": [7.11, 10.2, 5.84], "O24": [6.82, 0.37, 3.06], "O25": [5.45, 3.82, 0.97], "O27": [10.26, 6.34, 1.62], "O28": [4.34, 4.55, 3.08], "O30": [9.61, 8.42, 7.84], "O31": [7.0, 9.9, 8.94], "O32": [8.07, 7.14, 6.15], "O34": [9.05, 0.23, 7.43], "O35": [9.76, 4.26, 7.34], "O36": [1.7, 4.09, 8.36], "O37": [1.81, 6.83, 3.12], "O39": [1.48, 1.0, 3.64], "O41": [8.29, 3.36, 0.01], "O42": [8.16, 8.79, 3.26], "O43": [7.07, 3.37, 3.07], "O44": [9.6, 1.32, 4.05], "O45": [5.67, 7.17, 9.79], "O46": [4.07, 1.92, 2.48], "O48": [1.84, 3.92, 2.85], "O49": [5.37, 4.26, 5.64], "O50": [2.65, 2.88, 10.79], "O51": [7.09, 5.94, 3.96], "O52": [7.41, 2.32, 8.46], "O53": [6.9, 5.23, 7.36], "O55": [5.09, 6.97, 2.03], "O56": [2.76, 2.81, 5.86], "O57": [4.66, -0.8, 1.89], "O58": [2.51, 9.23, 3.76], "O59": [-0.04, 6.7, 7.54], "O60": [10.62, 4.13, 4.71], "O61": [3.61, 9.0, 10.15], "O62": [4.21, 6.34, 5.02], "O63": [5.38, 7.77, 6.87], "Sn64": [9.18, 9.98, 9.19], "Sn66": [3.95, -0.02, 10.7], "Sn67": [3.39, 3.77, 1.47], "Sn68": [0.41, 5.37, 3.3], "Sn69": [3.53, 4.36, 4.86], "Sn70": [8.79, 6.0, 7.66], "Sn71": [0.83, 3.96, 6.53], "Sn72": [3.15, 0.08, 2.97], "Sn73": [9.37, 4.91, 0.5], "Sn74": [6.15, 5.2, 2.36], "Sn75": [2.84, 7.26, 6.45], "Sn76": [0.28, 0.53, 5.15], "Sn77": [6.04, 1.97, 2.14], "Sn78": [6.2, 6.32, 5.68], "Sn79": [0.68, 8.47, 3.69], "Sn80": [3.47, 0.91, 6.58], "Sn81": [5.21, 9.55, 5.82], "Sn82": [1.76, 5.69, 9.61], "Sn83": [6.29, 9.39, 2.71], "Zn85": [6.7, 10.85, 10.63], "Zn86": [8.89, 9.42, 1.44], "Zn87": [6.86, 11.29, 7.61], "Zn88": [3.35, 3.03, 8.98], "Zn89": [5.06, 5.75, 8.72], "Zn90": [7.77, 11.8, 4.85], "Zn91": [3.7, 7.45, 3.35], "Zn94": [8.63, 8.82, 5.29], "Zn95": [5.22, 8.81, 8.77], "Zn96": [10.9, 7.71, 0.47], "Zn97": [8.61, 6.86, 3.02], "Zn100": [8.88, 3.29, 4.02], "Zn102": [7.39, 7.46, 10.62], "Zn103": [1.87, 9.09, 9.38], "Zn104": [4.29, 7.17, 0.29], "Zn105": [0.76, 2.91, 10.45], "C106": [-0.06, 7.98, 7.72]}}, {"charge": "−1", "unpaired_electrons": 1, "carriers": "some trapped elsewhere in the film", "lowest_of_the_charges_tried_at_fermi_levels": "unknown, as one charge has no reliable energy", "bonds_of_the_added_C": "O at 1.24, O at 1.28, O at 1.31 Å", "shortest_new_or_shortened_unbridged_contacts_between_the_films_cations": ["Sn66–Zn85 at 2.87 Å"], "atoms_with_most_spin": [{"atom": "Sn69", "spin": 0.41, "from_the_added_atom_angstrom": 6.1, "bonds": "O at 2.02, O at 2.16, O at 2.16, O at 2.17, O at 2.22 Å"}, {"atom": "O56", "spin": 0.12, "from_the_added_atom_angstrom": 6.1, "bonds": "Sn at 2.08, Sn at 2.16, Sn at 2.26 Å"}], "trapped_pairs": [{"what": "a pair of electrons", "mainly_on": [{"atom": "Sn75", "share": 0.4, "from_the_added_atom_angstrom": 3.3, "bonds": "O at 2.06, O at 2.14, O at 2.14 Å"}]}, {"what": "a pair of electrons", "mainly_on": [{"atom": "Sn66", "share": 0.32, "from_the_added_atom_angstrom": 5.8, "bonds": "O at 2.06, O at 2.13, O at 2.30, Zn at 2.87 Å"}, {"atom": "O3", "share": 0.12, "from_the_added_atom_angstrom": 7.4, "bonds": "Zn at 1.88, Sn at 1.94, Zn at 1.96 Å"}]}], "other_minima": [{"uncorrected_energy_over_this_in_hse06_ev": -0.19, "unpaired_electrons": 1, "carriers": "some spread over the cell"}], "unpaired_electrons_tried_in_either_method": [1, 3], "starts": {"HSE06": 2, "r²SCAN": 45}, "largest_force_ev_per_angstrom": 0.047, "relaxed_positions_of_atoms_that_moved_over_0.15_angstrom": {"O1": [5.43, 1.4, 6.99], "O2": [10.26, 6.89, 4.15], "O3": [6.34, 1.6, 11.15], "O4": [0.95, 8.64, 7.64], "O5": [3.12, 6.46, 8.22], "O6": [7.96, 2.42, 5.83], "O7": [8.55, 6.06, 9.61], "O8": [2.82, 1.12, 8.64], "O10": [5.03, 8.53, 4.17], "O11": [2.01, 5.32, 5.67], "O12": [2.46, -0.04, 1.09], "O13": [3.22, 5.68, 10.81], "O14": [0.23, 4.83, 10.55], "O15": [4.25, 10.02, 7.43], "O16": [6.86, 9.11, 0.82], "O17": [4.13, 11.22, 4.98], "O18": [1.61, 11.0, 6.69], "O19": [9.01, 8.5, 10.6], "O20": [10.26, 9.58, 4.96], "O22": [8.68, 11.09, 10.88], "O23": [7.11, 10.17, 5.83], "O24": [7.1, 0.1, 3.0], "O25": [5.49, 4.0, 0.76], "O26": [0.12, 2.01, 6.53], "O27": [10.31, 6.37, 1.62], "O28": [4.38, 4.96, 2.89], "O30": [9.59, 8.38, 7.89], "O31": [6.98, 9.88, 8.94], "O32": [8.14, 7.03, 6.13], "O33": [-0.12, 9.3, 2.0], "O34": [9.04, 0.21, 7.5], "O35": [9.8, 4.23, 7.25], "O36": [1.66, 4.12, 8.38], "O37": [1.85, 7.04, 3.22], "O39": [1.67, 1.56, 3.81], "O41": [8.35, 3.39, 0.01], "O42": [7.94, 8.61, 3.27], "O43": [7.06, 3.07, 3.01], "O44": [9.74, 1.25, 3.97], "O46": [4.13, 2.18, 2.51], "O47": [1.23, 7.56, 10.23], "O48": [1.8, 4.15, 2.44], "O49": [5.53, 4.08, 5.49], "O50": [2.73, 2.9, 10.74], "O51": [7.06, 5.86, 3.94], "O53": [6.97, 5.12, 7.33], "O55": [4.99, 7.47, 1.91], "O56": [2.89, 2.81, 6.33], "O57": [4.79, -0.33, 2.06], "O58": [1.83, 9.99, 4.04], "O59": [0.0, 6.66, 7.75], "O60": [10.75, 4.04, 4.63], "O61": [3.61, 9.21, 10.05], "O62": [4.28, 6.18, 5.17], "O63": [5.53, 7.82, 6.79], "Sn64": [9.13, 9.96, 9.25], "Sn66": [3.84, 0.25, 10.51], "Sn67": [3.5, 3.93, 1.33], "Sn68": [0.47, 5.43, 3.3], "Sn69": [3.62, 4.15, 4.81], "Sn70": [8.81, 5.93, 7.68], "Sn71": [0.9, 3.87, 6.51], "Sn72": [3.11, 0.37, 3.0], "Sn73": [9.39, 4.95, 0.5], "Sn74": [6.35, 4.85, 2.37], "Sn75": [2.8, 7.19, 6.33], "Sn76": [0.48, 0.44, 5.0], "Sn77": [6.02, 1.53, 2.21], "Sn78": [6.25, 6.22, 5.74], "Sn80": [3.48, 0.85, 6.68], "Sn81": [5.19, 9.57, 5.77], "Sn82": [1.65, 5.8, 9.51], "Sn83": [6.04, 9.12, 2.59], "Zn85": [6.63, 10.89, 10.58], "Zn86": [8.74, 9.49, 1.53], "Zn87": [6.93, 11.24, 7.57], "Zn88": [3.28, 3.03, 8.84], "Zn89": [4.77, 5.65, 9.06], "Zn90": [7.95, 11.64, 4.78], "Zn91": [3.81, 6.99, 3.33], "Zn93": [0.45, 2.58, 2.67], "Zn94": [8.51, 8.76, 5.28], "Zn95": [5.25, 8.76, 8.67], "Zn96": [10.85, 7.8, 0.49], "Zn97": [8.59, 6.79, 3.04], "Zn100": [8.98, 3.16, 4.04], "Zn102": [7.32, 7.45, 10.62], "Zn103": [1.86, 9.15, 9.34], "Zn104": [4.18, 7.38, 0.21], "C106": [-0.07, 7.96, 7.8]}}, {"charge": "−2", "unpaired_electrons": 0, "carriers": "some trapped elsewhere in the film", "lowest_of_the_charges_tried_at_fermi_levels": "unknown, as one charge has no reliable energy", "bonds_of_the_added_C": "O at 1.26, O at 1.27, O at 1.30 Å", "shortest_new_or_shortened_unbridged_contacts_between_the_films_cations": ["Sn66–Zn85 at 2.90 Å"], "trapped_pairs": [{"what": "a pair of electrons", "mainly_on": [{"atom": "Sn75", "share": 0.33, "from_the_added_atom_angstrom": 3.4, "bonds": "O at 2.00, O at 2.05, O at 2.21 Å"}]}, {"what": "a pair of electrons", "mainly_on": [{"atom": "Sn66", "share": 0.28, "from_the_added_atom_angstrom": 5.8, "bonds": "O at 2.08, O at 2.12, O at 2.14, Zn at 2.90 Å"}, {"atom": "O3", "share": 0.13, "from_the_added_atom_angstrom": 7.3, "bonds": "Zn at 1.88, Sn at 1.94, Zn at 1.99 Å"}]}, {"what": "a pair of electrons", "mainly_on": [{"atom": "Sn69", "share": 0.33, "from_the_added_atom_angstrom": 6.3, "bonds": "O at 1.98, O at 2.23, O at 2.34, O at 2.35 Å"}]}], "unpaired_electrons_tried_in_either_method": [0, 2], "starts": {"HSE06": 2, "r²SCAN": 45}, "largest_force_ev_per_angstrom": 0.028, "relaxed_positions_of_atoms_that_moved_over_0.15_angstrom": {"O1": [5.4, 1.37, 7.17], "O2": [10.23, 6.87, 4.1], "O3": [6.33, 1.54, 11.05], "O4": [1.05, 8.45, 7.62], "O6": [7.99, 2.38, 5.75], "O7": [8.26, 5.85, 9.55], "O8": [2.76, 1.03, 8.74], "O10": [5.4, 8.2, 4.35], "O11": [1.59, 5.7, 5.92], "O12": [2.53, -0.12, 1.14], "O13": [3.19, 5.64, 10.76], "O14": [0.12, 4.87, 10.49], "O15": [4.24, 10.01, 7.48], "O16": [6.95, 9.03, 0.88], "O17": [4.08, 11.14, 5.06], "O19": [9.02, 8.32, 10.27], "O20": [10.26, 9.6, 4.91], "O22": [8.69, 11.03, 10.9], "O23": [7.02, 10.22, 5.75], "O24": [7.46, 0.15, 2.76], "O25": [5.51, 3.91, 0.73], "O27": [10.24, 6.38, 1.57], "O28": [4.42, 4.99, 2.78], "O29": [10.37, 2.04, 9.07], "O30": [9.68, 8.67, 7.61], "O31": [6.94, 9.86, 8.94], "O32": [8.13, 7.11, 6.15], "O33": [-0.22, 9.34, 1.99], "O34": [8.92, 0.29, 7.54], "O35": [9.76, 4.28, 7.12], "O36": [1.59, 4.16, 8.43], "O39": [1.74, 1.54, 3.83], "O41": [8.32, 3.31, 0.14], "O42": [7.94, 8.58, 3.33], "O43": [7.13, 2.97, 2.95], "O45": [5.51, 7.19, 9.87], "O46": [4.19, 2.11, 2.45], "O47": [1.32, 7.61, 10.4], "O48": [1.73, 4.16, 2.22], "O49": [5.44, 3.51, 5.17], "O50": [2.73, 2.85, 10.69], "O51": [7.08, 5.77, 3.92], "O52": [7.48, 2.67, 8.37], "O53": [6.86, 5.12, 7.01], "O54": [5.03, 3.84, 8.6], "O55": [4.64, 7.68, 1.96], "O56": [2.88, 2.77, 6.61], "O57": [4.97, -0.37, 2.4], "O58": [1.83, 9.96, 4.02], "O59": [-0.23, 6.73, 8.05], "O60": [10.93, 3.91, 4.54], "O61": [3.56, 9.26, 10.02], "O62": [4.29, 5.96, 5.29], "O63": [5.55, 7.84, 6.92], "Sn64": [9.09, 9.96, 9.23], "Sn65": [6.19, 3.19, 6.91], "Sn66": [3.81, 0.29, 10.45], "Sn67": [3.52, 3.89, 1.26], "Sn68": [0.48, 5.42, 3.25], "Sn69": [3.57, 3.94, 4.7], "Sn70": [8.66, 5.86, 7.64], "Sn71": [0.95, 3.94, 6.5], "Sn72": [3.15, 0.34, 3.02], "Sn73": [9.32, 4.93, 0.48], "Sn74": [6.38, 4.72, 2.36], "Sn75": [2.82, 7.22, 6.36], "Sn76": [0.51, 0.44, 5.0], "Sn77": [6.1, 1.46, 2.12], "Sn78": [6.23, 6.45, 5.61], "Sn80": [3.47, 0.81, 6.78], "Sn81": [5.1, 9.5, 5.8], "Sn82": [1.57, 5.87, 9.51], "Sn83": [6.04, 8.94, 2.6], "Sn84": [9.21, 2.32, 7.44], "Zn85": [6.61, 10.78, 10.61], "Zn86": [8.67, 9.9, 1.87], "Zn87": [6.87, 11.19, 7.54], "Zn88": [3.23, 3.06, 8.74], "Zn90": [7.96, 11.68, 4.73], "Zn91": [3.76, 6.81, 3.41], "Zn93": [0.48, 2.58, 2.69], "Zn94": [8.51, 8.83, 5.33], "Zn95": [5.19, 8.74, 8.74], "Zn97": [8.59, 6.78, 2.99], "Zn99": [0.83, 0.84, 8.26], "Zn100": [9.03, 3.14, 4.04], "Zn102": [7.28, 7.45, 10.59], "Zn103": [1.81, 9.16, 9.32], "Zn104": [3.98, 7.4, 0.21], "Zn105": [0.8, 3.02, 10.42], "C106": [-0.11, 8.0, 7.79]}}, {"charge": "−3", "unpaired_electrons": 1, "carriers": "some spread over the cell", "lowest_of_the_charges_tried_at_fermi_levels": "unknown, as one charge has no reliable energy", "bonds_of_the_added_C": "O at 1.26, O at 1.26, O at 1.30 Å", "shortest_new_or_shortened_unbridged_contacts_between_the_films_cations": ["Sn66–Zn85 at 2.89 Å"], "atoms_with_most_spin": [{"atom": "Sn70", "spin": 0.04, "from_the_added_atom_angstrom": 2.9, "bonds": "O at 1.95, O at 2.00, O at 2.03, O at 2.06, O at 2.14 Å"}], "other_minima": [{"uncorrected_energy_over_this_in_hse06_ev": 0.5, "unpaired_electrons": 1, "carriers": "some trapped elsewhere in the film"}], "unpaired_electrons_tried_in_either_method": [1], "starts": {"HSE06": 2, "r²SCAN": 49}, "largest_force_ev_per_angstrom": 0.019, "relaxed_positions_of_atoms_that_moved_over_0.15_angstrom": {"O1": [5.41, 1.37, 7.19], "O2": [10.25, 6.87, 4.11], "O3": [6.35, 1.55, 11.05], "O4": [1.07, 8.45, 7.63], "O6": [7.99, 2.38, 5.76], "O7": [8.26, 5.85, 9.56], "O8": [2.77, 1.03, 8.75], "O10": [5.4, 8.18, 4.35], "O11": [1.59, 5.71, 5.93], "O12": [2.53, -0.12, 1.13], "O13": [3.19, 5.63, 10.76], "O14": [0.13, 4.88, 10.49], "O15": [4.23, 10.01, 7.48], "O16": [6.95, 9.03, 0.87], "O17": [4.09, 11.15, 5.06], "O19": [9.03, 8.32, 10.28], "O20": [10.27, 9.6, 4.91], "O22": [8.7, 11.03, 10.9], "O23": [7.02, 10.22, 5.75], "O24": [7.47, 0.13, 2.76], "O25": [5.52, 3.92, 0.71], "O27": [10.26, 6.39, 1.58], "O28": [4.43, 4.99, 2.77], "O29": [10.38, 2.04, 9.08], "O30": [9.7, 8.66, 7.62], "O31": [6.95, 9.86, 8.94], "O32": [8.13, 7.12, 6.15], "O33": [-0.21, 9.35, 1.99], "O34": [8.93, 0.29, 7.54], "O35": [9.77, 4.28, 7.13], "O36": [1.59, 4.17, 8.44], "O37": [1.84, 7.01, 3.21], "O39": [1.74, 1.54, 3.83], "O41": [8.33, 3.31, 0.14], "O42": [7.94, 8.57, 3.33], "O43": [7.14, 2.97, 2.95], "O45": [5.51, 7.19, 9.88], "O46": [4.19, 2.11, 2.43], "O47": [1.35, 7.62, 10.41], "O48": [1.74, 4.15, 2.22], "O49": [5.44, 3.48, 5.16], "O50": [2.74, 2.85, 10.68], "O51": [7.09, 5.75, 3.93], "O52": [7.49, 2.67, 8.38], "O53": [6.86, 5.11, 7.01], "O54": [5.03, 3.84, 8.6], "O55": [4.64, 7.69, 1.95], "O56": [2.88, 2.77, 6.62], "O57": [4.98, -0.38, 2.4], "O58": [1.84, 9.96, 4.02], "O59": [-0.2, 6.73, 8.08], "O60": [10.93, 3.91, 4.54], "O61": [3.58, 9.27, 10.02], "O62": [4.29, 5.95, 5.3], "O63": [5.55, 7.84, 6.92], "Sn64": [9.1, 9.96, 9.23], "Sn65": [6.19, 3.18, 6.91], "Sn66": [3.82, 0.3, 10.45], "Sn67": [3.52, 3.89, 1.26], "Sn68": [0.49, 5.42, 3.25], "Sn69": [3.57, 3.94, 4.7], "Sn70": [8.67, 5.86, 7.65], "Sn71": [0.95, 3.94, 6.5], "Sn72": [3.16, 0.34, 3.02], "Sn73": [9.32, 4.94, 0.49], "Sn74": [6.39, 4.71, 2.36], "Sn75": [2.84, 7.22, 6.36], "Sn76": [0.51, 0.45, 5.01], "Sn77": [6.11, 1.45, 2.13], "Sn78": [6.24, 6.46, 5.61], "Sn80": [3.48, 0.81, 6.78], "Sn81": [5.1, 9.5, 5.79], "Sn82": [1.58, 5.88, 9.5], "Sn83": [6.04, 8.94, 2.6], "Sn84": [9.22, 2.32, 7.45], "Zn85": [6.62, 10.79, 10.61], "Zn86": [8.68, 9.9, 1.87], "Zn87": [6.88, 11.18, 7.53], "Zn88": [3.24, 3.07, 8.74], "Zn90": [7.97, 11.68, 4.72], "Zn91": [3.77, 6.81, 3.41], "Zn93": [0.47, 2.58, 2.69], "Zn94": [8.52, 8.84, 5.32], "Zn95": [5.2, 8.74, 8.74], "Zn97": [8.6, 6.77, 3.01], "Zn99": [0.83, 0.84, 8.26], "Zn100": [9.02, 3.16, 4.04], "Zn102": [7.29, 7.45, 10.59], "Zn103": [1.83, 9.17, 9.33], "Zn104": [3.97, 7.4, 0.21], "Zn105": [0.81, 3.03, 10.42], "C106": [-0.09, 8.0, 7.81]}}, {"charge": "−4", "unpaired_electrons": 0, "carriers": "some trapped elsewhere in the film", "lowest_of_the_charges_tried_at_fermi_levels": "unknown, as one charge has no reliable energy", "bonds_of_the_added_C": "O at 1.25, O at 1.28, O at 1.28 Å", "shortest_new_or_shortened_unbridged_contacts_between_the_films_cations": ["Sn66–Zn85 at 2.91 Å", "Sn69–Sn71 at 3.09 Å"], "trapped_pairs": [{"what": "a pair of electrons", "mainly_on": [{"atom": "Sn69", "share": 0.16, "from_the_added_atom_angstrom": 5.9, "bonds": "O at 2.04, O at 2.15, O at 2.19, O at 2.28, Sn at 3.09 Å"}]}, {"what": "a pair of electrons", "mainly_on": [{"atom": "Sn66", "share": 0.2, "from_the_added_atom_angstrom": 5.9, "bonds": "O at 2.06, O at 2.13, O at 2.13, Zn at 2.91 Å"}]}, {"what": "a pair of electrons", "mainly_on": [{"atom": "Sn75", "share": 0.28, "from_the_added_atom_angstrom": 3.2, "bonds": "O at 2.03, O at 2.08, O at 2.19 Å"}, {"atom": "Sn69", "share": 0.1, "from_the_added_atom_angstrom": 5.9, "bonds": "O at 2.04, O at 2.15, O at 2.19, O at 2.28, Sn at 3.09 Å"}]}, {"what": "a pair of electrons", "mainly_on": [{"atom": "Sn64", "share": 0.3, "from_the_added_atom_angstrom": 3.2, "bonds": "O at 2.05, O at 2.08, O at 2.21 Å"}, {"atom": "O31", "share": 0.1, "from_the_added_atom_angstrom": 4.8, "bonds": "Zn at 1.89, Zn at 1.90, Zn at 1.97 Å"}]}], "other_minima": [{"uncorrected_energy_over_this_in_hse06_ev": 0.43, "unpaired_electrons": 0, "carriers": "some spread over the cell"}], "unpaired_electrons_tried_in_either_method": [0], "starts": {"HSE06": 2, "r²SCAN": 43}, "largest_force_ev_per_angstrom": 0.015, "relaxed_positions_of_atoms_that_moved_over_0.15_angstrom": {"O1": [5.56, 1.31, 6.82], "O2": [10.13, 6.94, 3.96], "O3": [6.67, 1.58, 11.4], "O4": [0.94, 8.6, 7.91], "O5": [3.16, 6.54, 8.38], "O6": [7.94, 2.79, 5.73], "O7": [8.31, 6.13, 9.54], "O8": [2.86, 1.02, 8.72], "O9": [9.65, 4.05, 2.22], "O10": [5.39, 8.34, 4.41], "O11": [1.24, 6.28, 6.16], "O12": [2.52, 0.0, 1.15], "O13": [3.26, 5.48, 10.86], "O14": [0.19, 4.8, 10.57], "O15": [4.22, 10.02, 7.51], "O16": [6.88, 9.03, 0.9], "O18": [1.54, 11.11, 6.75], "O19": [9.11, 8.48, 10.55], "O20": [10.42, 9.63, 4.86], "O22": [8.74, 11.02, 11.07], "O23": [7.19, 10.09, 6.05], "O24": [7.04, 0.2, 3.36], "O25": [5.41, 3.8, 0.82], "O26": [0.32, 2.48, 6.43], "O27": [10.22, 6.39, 1.42], "O28": [4.24, 4.79, 2.91], "O29": [10.42, 1.9, 8.9], "O30": [9.69, 7.94, 7.37], "O31": [6.7, 9.96, 9.07], "O32": [7.91, 7.06, 5.97], "O33": [-0.02, 9.31, 2.03], "O34": [9.36, 0.58, 6.4], "O35": [9.71, 4.49, 7.24], "O36": [1.65, 4.24, 8.32], "O37": [1.72, 6.83, 3.12], "O38": [7.58, 5.9, 1.33], "O39": [1.54, 1.06, 3.8], "O40": [0.51, 10.34, 9.98], "O41": [8.36, 3.39, -0.3], "O42": [8.0, 8.66, 3.26], "O43": [6.97, 3.13, 3.02], "O44": [9.75, 1.52, 3.83], "O45": [5.48, 7.16, 9.96], "O46": [4.06, 2.02, 2.6], "O47": [1.7, 7.56, 10.68], "O48": [1.63, 3.93, 2.38], "O49": [5.38, 4.17, 5.46], "O50": [2.63, 2.8, 10.66], "O51": [6.87, 5.9, 3.87], "O52": [7.56, 2.2, 8.26], "O53": [6.82, 5.16, 7.29], "O54": [5.12, 3.71, 8.73], "O55": [4.82, 7.49, 2.05], "O56": [3.3, 2.75, 6.61], "O57": [4.91, -0.43, 2.16], "O58": [2.47, 9.22, 3.73], "O59": [0.07, 6.67, 8.64], "O60": [10.66, 4.26, 4.53], "O61": [3.71, 9.38, 10.19], "O62": [4.0, 6.25, 5.21], "O63": [5.43, 7.75, 6.98], "Sn64": [9.22, 10.08, 9.28], "Sn65": [6.23, 3.18, 6.96], "Sn66": [3.84, 0.46, 10.53], "Sn67": [3.39, 3.73, 1.36], "Sn68": [0.32, 5.39, 3.05], "Sn69": [3.43, 4.2, 4.86], "Sn70": [8.59, 6.1, 7.6], "Sn71": [0.79, 4.42, 6.44], "Sn72": [3.14, 0.1, 3.08], "Sn73": [9.27, 4.98, 0.36], "Sn74": [6.17, 4.85, 2.35], "Sn75": [2.82, 7.5, 6.57], "Sn76": [0.18, 0.66, 5.27], "Sn77": [5.99, 1.49, 2.37], "Sn78": [6.03, 6.27, 5.67], "Sn79": [0.62, 8.47, 3.74], "Sn80": [3.52, 0.8, 6.72], "Sn81": [5.29, 9.53, 5.94], "Sn82": [1.69, 5.81, 9.63], "Sn83": [6.06, 9.01, 2.67], "Sn84": [9.34, 2.43, 7.3], "Zn85": [6.63, 10.86, 10.73], "Zn86": [8.83, 9.39, 1.55], "Zn87": [7.03, 11.26, 7.73], "Zn88": [3.2, 3.05, 8.65], "Zn89": [4.78, 5.6, 9.16], "Zn90": [7.98, 11.81, 5.03], "Zn91": [3.57, 7.33, 3.51], "Zn94": [8.61, 8.8, 5.28], "Zn95": [5.15, 8.77, 8.85], "Zn96": [10.97, 7.86, 0.45], "Zn97": [8.45, 6.77, 3.02], "Zn98": [8.89, 1.91, 11.13], "Zn100": [8.85, 3.33, 3.95], "Zn102": [7.27, 7.53, 10.62], "Zn103": [1.96, 9.13, 9.54], "Zn104": [3.97, 7.38, 0.34], "Zn105": [0.67, 2.93, 10.35], "C106": [0.0, 7.77, 8.0]}}]}